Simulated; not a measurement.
{"material": "amorphous La₇₆Sc₂₄ oxide", "family": "amorphous high-κ oxides", "design": {"base": "La", "second": "Sc", "second_percent": 24, "third": null, "third_percent": 0, "fourth": null, "fourth_percent": 0, "nitrogen": 0}, "nominal_atomic_percent": {"La": 30.4, "O": 60.0, "Sc": 9.6}, "method": "One cell of this glass, which learned potentials quenched from the melt and DFT then relaxed. One cell's values scatter about the glass's. Springs kept the hot anions from pairing. So fast a quench leaves more disorder than a real glass has, and the composition may really crystallise or unmix. VASP then calculated the cells in r²SCAN+rVV10 at one k-point, without spin. A cell counts as relaxed if no force is over 0.15 eV/Å. A learned potential proposes how the ions follow a strain or a field, and directions in which it slides are pinned. That can leave one cell's modulus a fifth too high. The moduli are Voigt's averages, an upper bound. Neighbours are counted within 1.32 times the cation's usual distance to its three nearest anions, and their means are over the cations. The mean bond length averages each kind of bond's median. The formation energy is from the elements' crystals and molecules, whose runs had their own cutoff and k-meshes, with no correction. The electrons' responses are plain r²SCAN's. The spectrum is of independent electrons on a finer mesh, with the empty bands raised by HSE06's shift. Tauc's line is fitted where α is 30,000 to 200,000 per cm, and no gap is given where it ends well below the cells' lowest transitions. The index is at 633 nm, from ε∞ in a finite field, with that spectrum's dispersion.", "check_against_measurements": {"summary": "Against measurements on dense films and bulk glasses of oxides and oxynitrides, this method's mean error, and its root-mean-square error in a change, were: density 1% low and 5% (45 cases); Young's modulus 18% low and 21% (29 cases); index 1% high and 3% (34 cases); dielectric constant κ 3% low and 37% (76 cases); Tauc gap 13% low and 23% (31 cases, and 1 with no value). Over amorphous materials of all sorts, they were 1% high and 2% for 50 bond lengths, and 1% high and 13% for 53 coordination numbers. No formation energy or thermal conductivity was compared.", "properties": {"density": {"bar": "met", "least_change_taken_as_resolved": "12%"}, "Young's modulus": {"bar": "missed, with an error in a change of 21% (23% among films), against a bar of 11% and 64% for predicting no change", "least_change_taken_as_resolved": "26%"}, "refractive index": {"bar": "missed, with an error in a change of 4.1% among films, against a bar of 3.5% and 19% for predicting no change", "least_change_taken_as_resolved": "7%"}, "dielectric constant κ": {"bar": "missed, with an error in a change of 37% (45% among films), against a bar of 15% and 90% for predicting no change", "least_change_taken_as_resolved": "57%"}, "Tauc gap": {"bar": "missed, with an error in a change of 23%, against a bar of 9% and 39% for predicting no change", "least_change_taken_as_resolved": "26%"}, "mean bond length": {"bar": "missed, with an error in a change of 2.7% among films, against a bar of 2% and 22% for predicting no change", "least_change_taken_as_resolved": "4%"}, "mean coordination number": {"bar": "missed, with an error in a change of 13% (15% among films), against a bar of 10% and 69% for predicting no change", "least_change_taken_as_resolved": "17%"}}}, "known_limit": "In the comparison with measurements, five of nine films with much La or Zr had a calculated κ of 1.6 to 1.8 times the measured one, though two of LaLuO₃ had a third too little. So a rise in κ that comes from adding either may not be real.", "atoms_in_the_cell": {"La": 30, "O": 60, "Sc": 10}, "density_g_per_cm3": 5.663, "youngs_modulus_gpa": 86.785, "mean_coordination": 6.075, "mean_bond_length_angstrom": 2.373, "formation_energy_ev_per_atom": -3.684, "static_dielectric_constant": 23.26, "refractive_index": 2.065, "tauc_gap_ev": 4.946, "bulk_modulus_gpa": 78.115, "shear_modulus_gpa": 33.002, "electronic_dielectric_constant": 4.128, "hse06_gap_between_levels_at_gamma_ev": 4.813, "failures": [], "structure_from_the_learned_potential": {"cubic_cell_side_angstrom": 11.816, "positions_angstrom": {"La": [[4.45, 1.892, 1.1], [10.115, 7.951, 8.248], [8.304, 11.228, 9.344], [8.849, 7.76, 2.235], [4.31, 11.645, 7.577], [1.033, 5.12, 9.934], [0.305, 2.507, 0.775], [2.666, 2.642, 4.6], [10.836, 1.935, 9.136], [6.116, 1.87, 4.072], [3.554, 9.277, 11.084], [6.472, 4.863, 1.322], [6.734, 9.396, 6.173], [5.623, 5.267, 4.883], [0.2, 5.01, 5.813], [9.0, 10.964, 4.043], [2.748, 5.541, 2.283], [0.356, 7.851, 0.373], [3.224, 7.878, 5.899], [10.408, 11.066, 0.46], [3.745, 11.001, 3.918], [5.987, 6.569, 8.205], [0.011, 8.505, 4.134], [9.433, 5.361, 10.987], [6.232, 2.579, 9.823], [7.131, 8.311, 10.796], [9.432, 3.242, 4.067], [8.728, 4.311, 7.573], [5.323, 8.243, 2.489], [0.73, 11.282, 6.229]], "O": [[6.992, 7.033, 6.172], [10.727, 9.186, 1.936], [7.393, 9.634, 2.556], [7.705, 6.668, 0.402], [7.454, 3.002, 2.477], [2.4, 7.051, 11.222], [4.852, 9.179, 7.409], [11.103, 10.796, 4.606], [2.805, 0.995, 2.647], [10.384, 6.465, 1.001], [7.96, 9.049, 8.669], [10.259, 3.535, 1.798], [0.992, 2.733, 10.271], [4.871, 3.923, 11.545], [1.965, 9.711, 4.956], [5.889, 0.01, 5.691], [7.915, 4.521, 5.297], [8.529, 11.04, 6.724], [3.936, 2.078, 8.743], [8.508, 1.955, 8.335], [8.223, 1.391, 4.89], [4.612, 6.401, 1.098], [3.107, 9.87, 1.752], [10.431, 3.314, 6.201], [5.022, 7.443, 10.19], [10.597, 11.197, 9.818], [4.408, 3.607, 2.873], [2.673, 0.972, 11.717], [6.737, 1.109, 11.785], [1.026, 10.117, 11.465], [0.184, 0.382, 1.651], [3.907, 6.651, 3.92], [6.167, 4.23, 8.21], [10.208, 5.759, 3.872], [0.24, 9.568, 7.83], [5.605, 9.64, 0.276], [8.291, 6.309, 9.2], [2.804, 0.529, 5.693], [1.024, 7.112, 5.738], [9.218, 8.459, 4.612], [8.713, 0.306, 1.878], [4.969, 9.132, 4.57], [11.201, 7.084, 10.084], [4.336, 5.86, 6.731], [5.576, 0.275, 2.479], [0.9, 0.611, 8.465], [0.889, 6.948, 2.51], [9.95, 6.26, 6.703], [2.066, 3.783, 6.609], [2.879, 10.972, 9.465], [10.649, 4.265, 9.206], [3.26, 5.012, 9.273], [0.89, 4.827, 0.538], [8.257, 10.248, 11.495], [6.989, 6.508, 3.235], [7.821, 3.699, 11.445], [10.152, 1.681, 11.45], [0.985, 4.14, 3.551], [6.333, 0.4, 8.467], [4.712, 3.13, 5.699]], "Sc": [[3.859, 3.95, 7.554], [6.937, 11.119, 1.141], [8.476, 2.142, 0.827], [8.707, 6.536, 5.126], [0.704, 10.614, 9.426], [1.92, 11.427, 1.211], [11.368, 5.272, 2.279], [7.56, 0.866, 6.761], [4.048, 5.862, 10.951], [2.383, 1.347, 9.737]]}}, "structure_relaxed_by_dft": {"cubic_cell_side_angstrom": 11.781, "positions_angstrom": {"La": [[4.446, 1.888, 1.096], [10.1, 7.949, 8.195], [8.271, 11.204, 9.345], [8.835, 7.739, 2.226], [4.286, 11.612, 7.557], [1.036, 5.104, 9.904], [0.315, 2.507, 0.777], [2.65, 2.632, 4.571], [10.803, 1.927, 9.096], [6.094, 1.84, 4.068], [3.562, 9.261, 11.052], [6.458, 4.849, 1.315], [6.728, 9.367, 6.187], [5.596, 5.236, 4.87], [0.186, 4.992, 5.796], [8.955, 10.927, 4.023], [2.747, 5.531, 2.272], [0.369, 7.841, 0.379], [3.215, 7.849, 5.879], [10.394, 11.047, 0.465], [3.746, 10.957, 3.915], [5.939, 6.538, 8.186], [0.004, 8.488, 4.14], [9.418, 5.334, 10.963], [6.209, 2.57, 9.784], [7.122, 8.274, 10.753], [9.391, 3.227, 4.036], [8.694, 4.317, 7.549], [5.323, 8.214, 2.481], [0.727, 11.253, 6.203]], "O": [[6.969, 7.003, 6.168], [10.697, 9.178, 1.937], [7.367, 9.609, 2.56], [7.688, 6.646, 0.414], [7.402, 2.977, 2.458], [2.398, 7.02, 11.205], [4.809, 9.153, 7.403], [11.066, 10.798, 4.586], [2.813, 1.008, 2.653], [10.362, 6.458, 0.992], [7.918, 9.028, 8.63], [10.202, 3.543, 1.75], [0.989, 2.729, 10.246], [4.837, 3.906, 11.52], [1.957, 9.685, 4.933], [5.887, 0.0, 5.676], [7.882, 4.494, 5.266], [8.507, 11.019, 6.722], [3.925, 2.073, 8.721], [8.471, 1.964, 8.322], [8.2, 1.382, 4.882], [4.607, 6.394, 1.092], [3.111, 9.838, 1.748], [10.405, 3.272, 6.157], [5.003, 7.418, 10.173], [10.569, 11.141, 9.778], [4.377, 3.619, 2.869], [2.663, 0.978, 11.694], [6.751, 1.08, 11.711], [1.019, 10.108, 11.447], [0.201, 0.399, 1.664], [3.889, 6.618, 3.907], [6.152, 4.206, 8.155], [10.164, 5.75, 3.846], [0.255, 9.529, 7.804], [5.601, 9.641, 0.258], [8.249, 6.285, 9.189], [2.796, 0.529, 5.678], [0.998, 7.102, 5.755], [9.18, 8.446, 4.638], [8.689, 0.314, 1.879], [4.956, 9.093, 4.568], [11.187, 7.076, 10.042], [4.299, 5.834, 6.704], [5.564, 0.262, 2.456], [0.903, 0.599, 8.443], [0.881, 6.928, 2.523], [9.916, 6.239, 6.672], [2.048, 3.772, 6.593], [2.882, 10.951, 9.461], [10.623, 4.256, 9.145], [3.26, 5.015, 9.238], [0.878, 4.825, 0.532], [8.268, 10.176, 11.484], [6.994, 6.485, 3.24], [7.788, 3.686, 11.396], [10.123, 1.664, 11.402], [0.962, 4.103, 3.518], [6.31, 0.399, 8.443], [4.7, 3.097, 5.69]], "Sc": [[3.839, 3.92, 7.523], [6.925, 11.083, 1.128], [8.458, 2.137, 0.805], [8.662, 6.514, 5.097], [0.707, 10.569, 9.401], [1.924, 11.401, 1.224], [11.339, 5.26, 2.27], [7.547, 0.876, 6.748], [4.034, 5.846, 10.925], [2.375, 1.346, 9.716]]}}, "run_times": ["melt and quench on the learned potential PET-MAD-S 1.6 (with VASP's single points, to correct its pressure), 6 runs (100 atoms): 10,311 to 14,834 s each on 4 vCPUs (AMD EPYC).", "r²SCAN+rVV10 relaxation in VASP, 6 runs (100 atoms): 632 to 3,526 s each on 16 vCPUs (AMD EPYC, Intel Xeon).", "r²SCAN response to a field in VASP, 4 runs (100 atoms): 4,685 to 7,637 s each on 16 vCPUs (AMD EPYC).", "r²SCAN+rVV10 force constants in VASP, 4 runs (100 atoms): 1,072 to 3,645 s each on 16 vCPUs (AMD EPYC, Intel Xeon).", "r²SCAN+rVV10 elastic constants in VASP, 5 runs (100 atoms): 2,301 to 4,936 s each on 16 vCPUs (AMD EPYC, Intel Xeon).", "HSE06 levels in VASP, 4 runs (100 atoms): 422 to 668 s each on 16 vCPUs (AMD EPYC, Intel Xeon).", "r²SCAN optical spectrum in VASP, 4 runs (100 atoms): 1,412 to 2,537 s each on 16 vCPUs (AMD EPYC, Intel Xeon).", "r²SCAN+rVV10 elastic constants in VASP, with no result: 4,605 s on 16 vCPUs (AMD EPYC)."]}